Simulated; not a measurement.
{"formula": "La3InSe6", "space_group": "Cmc2_1", "property": "relaxed structure and formation energy", "method": {"name": "r²SCAN+rVV10", "program": "dft"}, "notes": ["A learned potential took the relaxation's first steps, and DFT finished it. No distortion of lower symmetry was looked for, except any that an order of spins or orbitals brings, so the crystal may be unstable against one.", "The hull is built from a list of measured and predicted phases of these elements, in the same method. Most of those were relaxed by a learned potential and then loosely by DFT, which in a few left the potential's cell as it was.", "A label such as La1 counts that element's sites, in the structure's order.", "The formation energy is relative to double hcp La, fcc In and trigonal Se.", "The gap in r²SCAN+rVV10 is typically 20 to 30% too narrow, by our tests."], "structure": {"cell": {"a": 11.665, "b": 14.487, "c": 7.104}, "sites": [["La", "4a", 0, 0.0991, 0], ["La", "8b", 0.1852, 0.4011, 0.0869], ["In", "4a", 0, 0.3006, 0.6232], ["Se", "4a", 0, 0.2793, 0.2651], ["Se", "4a", 0, 0.4656, 0.7785], ["Se", "8b", 0.1617, 0.0293, 0.2925], ["Se", "8b", 0.1713, 0.2331, 0.8114]], "relaxed_in": "r²SCAN+rVV10", "before_relaxation": {"source": "a calculated one from the Open Quantum Materials Database", "space_group": "Cmc2_1", "cell": {"a": 11.686, "b": 14.645, "c": 7.154}, "sites": [["La", "4a", 0, 0.0991, 0], ["La", "8b", 0.1858, 0.4011, 0.0834], ["In", "4a", 0, 0.3013, 0.6221], ["Se", "4a", 0, 0.2806, 0.2611], ["Se", "4a", 0, 0.4664, 0.7776], ["Se", "8b", 0.1613, 0.0271, 0.291], ["Se", "8b", 0.1718, 0.2328, 0.8116]]}}, "values": {"formation_energy_eV_per_atom": -1.925, "energy_above_hull_meV_per_atom": 29, "cohesive_energy_eV_per_atom": 5.08, "band_gap_eV": 2.09, "gap_is_direct": false, "least_direct_gap_eV": 2.22, "density_g_per_cm3": 5.56, "volume_Å3_per_atom": 30.01, "magnetic_order": "none", "dimensions_of_bonding": 3, "is_polar": true, "nearest_neighbours_Å": {"In–Se": 2.56, "La–Se": 2.93}, "neighbours": {"La1 and La2": "7 Se at 2.93 to 3.22 Å", "In": "4 Se (1 at 2.56, 2 at 2.59 and 1 at 2.63 Å) [InSe₄ tetrahedron, angles 97 to 122°]", "Se1 and Se4": "1 In at 2.56 to 2.59 Å and 3 La at 3.02 to 3.22 Å", "Se2": "1 In at 2.63 Å and 4 La (2 at 3.20 and 2 at 3.22 Å)", "Se3": "4 La at 2.93 to 3.03 Å"}, "shortest_distances_of_other_pairs_Å": {"La–In": 3.96}, "lowest_mixture_of_other_formulas": [{"formula": "La9In5Se21", "space_group": "R3", "share_of_atoms": 0.7, "formation_energy_eV_per_atom": -1.766, "structure_is_from": "the Materials Project"}, {"formula": "La2Se3", "space_group": "Pnma", "share_of_atoms": 0.3, "formation_energy_eV_per_atom": -2.356, "structure_is_by_analogy": true}], "energy_above_that_mixture_meV_per_atom": 18}, "notes_on_the_results": {"notes": ["Through its 7 Se, La1 shares edges with 8 La and 1 In, and corners with 2 La and 1 In. Through its 7 Se, La2 shares a face with 1 La, edges with 5 La and 1 In, and corners with 5 La and 3 In. Through its 4 Se, In shares edges with 3 La, and corners with 7 La.", "The crystal lies 29 meV per atom above another structure of this formula, one built by analogy with a form of Pr₃InSe₆, in space group Pnnm. That structure has a formation energy of −1.953 eV per atom and 26.9 Å³ per atom, and is listed with 40 atoms in its primitive cell. On its own mesh of k-points, that structure's gap is 1.1 eV in r²SCAN+rVV10.", "No moments survive from a start with parallel spins.", "The band gap is indirect, from Γ to a point near k = (0, 0, 0.39). The least direct gap lies at the zone-boundary point k = (0, 1, 0). Here k is in the reciprocal axes of the conventional cell."], "on_the_method": {"known_error": "On compounds with a large volume per atom in our tests, it missed measured formation enthalpies by 0.06 eV per atom and volumes by 1.7% on average. Its competing phases and elements may have used any of our builds. Put on one zero, their energies agreed within 0.13 meV per atom in nine of ten, but about one magnetic run in fifty ended in another state."}}, "run_times": {"relaxation_and_ground_state": ["The learned potential PET-MAD, first guess at the structure, which DFT may not use (20 atoms): 13 s on 4 vCPUs (AMD EPYC).", "r²SCAN+rVV10 single point (20 atoms, 16 k-points, spin-polarised): 50 s on 4 vCPUs (AMD EPYC).", "r²SCAN+rVV10 single point (20 atoms, 64 k-points): 17 s on 16 vCPUs (AMD EPYC).", "r²SCAN+rVV10 relaxation (20 atoms, 16 k-points, 6 steps): 19 s on 16 vCPUs (AMD EPYC).", "r²SCAN+rVV10 single point with band energies, 2 runs (20 atoms, 16 k-points): 21 s (bands at 24 k-points) and 29 s (bands at 46 k-points) on 16 vCPUs (AMD EPYC).", "Together these used 27 vCPU-minutes."]}}